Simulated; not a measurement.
{"formula": "C15H15F2NO3", "space_group": "P-1", "property": "spin–orbit splittings at the band edges", "method": {"name": "r²SCAN with spin–orbit coupling", "program": "dft", "known_error": "In our tests on 11 semiconductors with no atom heavier than tellurium, r²SCAN's split-off energies were typically 5% under the measured ones (in Carrier and Wei, arXiv:cond-mat/0403409), while its gaps are usually too narrow, and its spin splittings have had only one test against measurement (Sakano et al., arXiv:1205.3005)."}, "notes": ["The bands, and so the gap, were made self-consistent with spin–orbit coupling, with no atom moved.", "The crystal has an inversion, which with time reversal keeps every level twofold, so no band's spins are split.", "Coordinates of k are in the reciprocal axes of the conventional cell.", "The remaining notes are on the crystal's structure and ground state.", "In a crystal of molecules, the gap in r²SCAN+rVV10 was typically 35 to 45% narrower than by G₀W₀ in our tests."], "values": {"r²SCAN_gap_without_the_coupling_eV": 2.89, "r²SCAN_gap_with_the_coupling_eV": 2.89, "valence_top_at": "zone-boundary point k = (0.5, 0, 0.5)", "conduction_bottom_at": "zone-boundary point k = (0.5, −0.5, 0)", "valence_spin_splitting_meV": 0, "valence_spin_splitting_coefficient_α_eV_Å": 0, "conduction_spin_splitting_meV": 0, "conduction_spin_splitting_coefficient_α_eV_Å": 0}, "structure": {"cell": {"a": 8.218, "b": 8.925, "c": 9.886, "alpha": 69.04, "beta": 73.43, "gamma": 84.43}, "sites": [["C", "2i", 0.027, 0.1448, 0.2984], ["C", "2i", 0.031, 0.4111, 0.2676], ["C", "2i", 0.0489, 0.1248, 0.6493], ["C", "2i", 0.0779, -0.0099, 0.3064], ["C", "2i", 0.1438, 0.8122, 0.6679], ["C", "2i", 0.1563, 0.6361, 0.6918], ["C", "2i", 0.2172, 0.0805, 0.614], ["C", "2i", 0.2202, 0.8671, 1.0091], ["C", "2i", 0.2274, 0.5473, 0.8305], ["C", "2i", 0.2289, 0.3697, 0.8734], ["C", "2i", 0.2607, 0.5975, 0.5539], ["C", "2i", 0.2698, 0.9256, 0.6221], ["C", "2i", 0.3111, 0.2778, 0.2294], ["C", "2i", 0.3662, 0.2842, 0.8388], ["C", "2i", 0.3747, 0.1081, 0.8767], ["H", "2i", 0.0175, 0.2472, 0.6446], ["H", "2i", 0.0876, 0.8351, 0.0629], ["H", "2i", 0.112, 0.303, 0.9357], ["H", "2i", 0.1512, 0.5806, 0.9261], ["H", "2i", 0.2109, 0.9585, 0.2783], ["H", "2i", 0.2149, 0.6636, 0.4557], ["H", "2i", 0.2537, 0.4696, 0.574], ["H", "2i", 0.2945, 0.8165, 0.0901], ["H", "2i", 0.2694, 0.8273, 0.9131], ["H", "2i", 0.3502, 0.1726, 0.3113], ["H", "2i", 0.3485, 0.3873, 0.2379], ["H", "2i", 0.3718, 0.2726, 0.1175], ["H", "2i", 0.356, 0.593, 0.8019], ["H", "2i", 0.3934, 0.6306, 0.5281], ["H", "2i", 0.4035, 0.8967, 0.5933], ["O", "2i", 0.0857, 0.5433, 0.2436], ["O", "2i", 0.225, 0.0397, 0.9592], ["O", "2i", 0.4978, 0.9627, 0.1638], ["N", "2i", 0.1285, 0.2792, 0.26], ["F", "2i", 0.3388, 0.1946, 0.569], ["F", "2i", 0.4823, 0.6438, 0.239]], "relaxed_in": "r²SCAN+rVV10", "starting_structure": "a measured one from the Crystallography Open Database"}, "ground_state": {"method": "r²SCAN+rVV10", "program": "dft", "energy_above_hull_meV_per_atom": 243, "magnetic_order": "none"}, "notes_on_the_results": {"notes": ["Without the coupling, neither edge is a threefold level that lies clear of the other bands, so no split-off energy is given.", "The remaining notes are on the crystal's structure and ground state.", "Its volume ends 9% smaller than in the measured structure from which it began. The calculation leaves out thermal and zero-point expansion."]}, "run_times": {"this_property": ["r²SCAN single point, 2 runs (72 atoms): 11 s (18 k-points) and 37 s (72 k-points) on 16 vCPUs (Intel Xeon).", "r²SCAN single point with band energies, 3 runs (72 atoms, 18 k-points): from 20 s (bands at 15 k-points) to 54 s (bands at 66 k-points) on 16 vCPUs (Intel Xeon), summing to 1.9 min.", "r²SCAN+SOC single point with band energies (72 atoms, 18 k-points, with a search for the band edges over many further k-points): 54 s on 16 vCPUs (Intel Xeon).", "Together these used 58 vCPU-minutes."]}}